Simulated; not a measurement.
{"formula": "C14H11NO2", "space_group": "P-1", "property": "relaxed structure and formation energy", "method": {"name": "r²SCAN+rVV10", "program": "dft", "known_error": "On molecular and organic crystals with hydrogen in our tests, none with a Hubbard U, it put 14 formation energies 0.1 eV per atom below their measured enthalpies, and made volumes 5% too small, on average. Its competing phases and elements may have used any of our builds. Put on one zero, their energies agreed within 0.13 meV per atom in nine of ten, but about one magnetic run in fifty ended in another state."}, "notes": ["The hull is built from a list of measured and predicted phases of these elements, in the same method. Most of those were relaxed by a learned potential and then loosely by DFT, which in a few left the potential's cell as it was.", "The formation energy leaves out zero-point energy, which matters with so much hydrogen, and in our tests those of compounds rich in N–H bonds lay 0.06 to 0.19 eV per atom below their measured enthalpies.", "The cohesive energy is relative to free atoms, and not to free molecules.", "An organic compound can lie far above the hull and still keep, since its bonds change only over high barriers.", "The groups are judged by their atoms' distances, and leave out bonds to metals.", "A label such as C1 counts that element's sites, in the structure's order.", "The formation energy is relative to graphite, H₂ molecules, O₂ molecules and N₂ molecules.", "Our list of phases has no other structure of this formula, so none was compared.", "In a crystal of molecules, the gap in r²SCAN+rVV10 was typically 35 to 45% narrower than by G₀W₀ in our tests."], "values": {"formation_energy_eV_per_atom": -0.162, "energy_above_hull_meV_per_atom": 167, "cohesive_energy_eV_per_atom": 5.31, "band_gap_eV": 2.77, "gap_is_direct": false, "least_direct_gap_eV": 2.85, "density_g_per_cm3": 1.53, "volume_Å3_per_atom": 8.74, "magnetic_order": "none", "covalent_groups_of_non_metals_per_formula_unit": {"C14H11NO2": 1}, "dimensions_of_bonding": 0, "is_polar": false, "nearest_neighbours_Å": {"H–N": 1.05, "C–H": 1.08, "C–O": 1.25, "C–N": 1.35, "C–C": 1.37}, "neighbours": {"C1, C12 and C14": "2 H at 1.09 to 1.10 Å (107 to 109° apart) and 2 C at 1.49 to 1.55 Å (C–C–C 103 to 107°)", "C2": "1 N at 1.35 Å and 2 C at 1.37 and 1.49 Å", "C3, C5 and C8": "3 C at 1.37 to 1.50 Å", "C4, C7, C10 and C11": "1 H at 1.08 Å and 2 C at 1.38 to 1.40 Å (C–C–C 116 to 122°)", "C6 and C9": "1 O at 1.36 to 1.38 Å and 2 C at 1.38 to 1.40 Å", "C13": "1 O at 1.25 Å, 1 N at 1.39 Å and 1 C at 1.42 Å", "H1, H2, H3, H4, H5, H6, H8, H9, H10 and H11": "1 C at 1.08 to 1.10 Å", "H7": "1 N at 1.05 Å, facing 1 O at 1.68 Å (N–H···O 177°)", "O1": "2 C at 1.36 and 1.38 Å (106° apart)", "O2": "1 C at 1.25 Å", "N": "1 H at 1.05 Å and 2 C at 1.35 and 1.39 Å (C–N–C 124°)"}, "lowest_mixture_of_other_formulas": [{"formula": "C", "share_of_atoms": 0.464}, {"formula": "NH3·H2O", "space_group": "Pbca", "share_of_atoms": 0.25, "formation_energy_eV_per_atom": -0.675}, {"formula": "CH4", "space_group": "I-43m", "share_of_atoms": 0.179, "formation_energy_eV_per_atom": -0.258, "structure_is_from": "the Materials Project"}, {"formula": "H2O", "space_group": "R-3", "share_of_atoms": 0.107, "formation_energy_eV_per_atom": -1.067, "structure_is_from": "the Materials Project"}], "energy_above_that_mixture_meV_per_atom": 167}, "structure": {"cell": {"a": 5.248, "b": 9.162, "c": 10.655, "alpha": 74.97, "beta": 84.68, "gamma": 82.46}, "sites": [["C", "2i", 0.0103, 0.1499, 0.0748], ["C", "2i", 0.037, 0.7088, 0.8773], ["C", "2i", 0.0735, 0.3495, 0.708], ["C", "2i", 0.0885, 0.8031, 0.4577], ["C", "2i", 0.0986, 0.4605, 0.7776], ["C", "2i", 0.1012, 0.424, 0.2585], ["C", "2i", 0.1291, 0.1377, 0.6132], ["C", "2i", 0.1367, 0.2943, 0.2106], ["C", "2i", 0.1436, 0.5936, 0.3649], ["C", "2i", 0.212, 0.2122, 0.6974], ["C", "2i", 0.231, 0.6667, 0.4477], ["C", "2i", 0.2729, 0.0758, 0.1283], ["C", "2i", 0.2778, 0.4679, 0.8673], ["C", "2i", 0.3199, 0.1514, 0.2374], ["H", "2i", 0.0117, 0.1753, 0.9686], ["H", "2i", 0.1432, 0.9231, 0.8866], ["H", "2i", 0.1472, 0.8627, 0.5238], ["H", "2i", 0.2371, 0.0321, 0.602], ["H", "2i", 0.2761, 0.9527, 0.1634], ["H", "2i", 0.2749, 0.0793, 0.3343], ["H", "2i", 0.3529, 0.6073, 0.9834], ["H", "2i", 0.3815, 0.1679, 0.7517], ["H", "2i", 0.3986, 0.6212, 0.5033], ["H", "2i", 0.4223, 0.1006, 0.05], ["H", "2i", 0.5199, 0.1739, 0.2352], ["O", "2i", 0.25, 0.4551, 0.3443], ["O", "2i", 0.462, 0.3693, 0.9047], ["N", "2i", 0.2314, 0.5975, 0.9142]], "relaxed_in": "r²SCAN+rVV10", "before_relaxation": {"source": "a measured one from the Crystallography Open Database", "space_group": "P-1", "cell": {"a": 5.41, "b": 9.337, "c": 10.793, "alpha": 76.44, "beta": 87.2, "gamma": 82.2}, "sites": [["C", "2i", 0.0149, 0.1556, 0.0745], ["C", "2i", 0.0324, 0.7063, 0.877], ["C", "2i", 0.0721, 0.3518, 0.7058], ["C", "2i", 0.0909, 0.8, 0.4586], ["C", "2i", 0.096, 0.4618, 0.7763], ["C", "2i", 0.1005, 0.4265, 0.2589], ["C", "2i", 0.1239, 0.1428, 0.6123], ["C", "2i", 0.1375, 0.2992, 0.2103], ["C", "2i", 0.1416, 0.5942, 0.367], ["C", "2i", 0.207, 0.2173, 0.6952], ["C", "2i", 0.2282, 0.6674, 0.4496], ["C", "2i", 0.2691, 0.0831, 0.131], ["C", "2i", 0.2736, 0.4703, 0.8673], ["C", "2i", 0.3225, 0.1616, 0.2357], ["H", "2i", 0.0223, 0.1782, 0.9821], ["H", "2i", 0.1133, 0.9083, 0.8957], ["H", "2i", 0.1427, 0.853, 0.5134], ["H", "2i", 0.2124, 0.053, 0.6035], ["H", "2i", 0.2652, 0.978, 0.1669], ["H", "2i", 0.2962, 0.1001, 0.3199], ["H", "2i", 0.3257, 0.608, 0.9704], ["H", "2i", 0.3497, 0.1786, 0.7427], ["H", "2i", 0.3714, 0.6293, 0.4967], ["H", "2i", 0.3983, 0.0942, 0.0652], ["H", "2i", 0.4921, 0.1858, 0.2284], ["O", "2i", 0.2482, 0.4582, 0.3462], ["O", "2i", 0.4549, 0.3748, 0.9042], ["N", "2i", 0.2266, 0.5972, 0.9143]]}}, "measured": ["Measured at 295 K: a = 5.410 Å, b = 9.337 Å, c = 10.793 Å, α = 76.44°, β = 87.20° and γ = 82.20° (Journal of Organic Chemistry, 2004; COD 4021307). The relaxed volume is 6.8% smaller. In the measured cell, the relaxed fractional coordinates put every atom but H within 0.10 Å of its measured place, and every H within 0.26 Å. A measured place of H is often rough, above all where it was found with X-rays, which hardly see H and put it too near the atom that it is bonded to."], "notes_on_the_results": {"notes": ["DFT reaches this structure both by itself and after a learned potential has taken the relaxation's first steps. No distortion of lower symmetry was looked for, except any that an order of spins or orbitals brings, so the crystal may be unstable against one.", "Its volume ends 7% smaller than in the measured structure from which it began. The calculation leaves out thermal and zero-point expansion.", "The strongest bonds, judged by their lengths, form separate C₁₄H₁₁O₂N groups, and the shortest contact between those is H–O at 1.68 Å. Between atoms other than H it is O–N at 2.72 Å.", "No moments survive from a start with parallel spins.", "The band gap is indirect, from Γ to the zone-boundary point k = (0.5, 0.5, 0.5). The least direct gap lies at the zone-boundary point k = (0.5, 0.5, 0.5). Here k is in the reciprocal axes of the conventional cell."]}, "run_times": {"relaxation_and_ground_state": ["The learned potential PET-MAD, first guess at the structure, which DFT may not use (56 atoms): 40 s on 4 vCPUs (AMD EPYC).", "r²SCAN+rVV10 single point, 2 runs (56 atoms, 20 k-points, spin-polarised): 19 to 23 s each on 16 vCPUs (Intel Xeon).", "r²SCAN+rVV10 relaxation, 5 runs (56 atoms): from 9 s (24 k-points, 2 steps) to 56 s (84 k-points, 2 steps) on 16 vCPUs (Intel Xeon), summing to 2.4 min.", "r²SCAN+rVV10 single point with band energies, 3 runs (56 atoms, 24 k-points): from 14 s (bands at 38 k-points) to 16 s (bands at 30 k-points) on 16 vCPUs (Intel Xeon), summing to 46 s.", "Together these used 65 vCPU-minutes."]}}